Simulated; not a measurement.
{"formula": "Fe4Zn", "space_group": "Fmmm", "property": "electric field gradients and quadrupole couplings", "method": {"name": "r²SCAN", "program": "dft", "known_error": "In our tests on 74 crystals, none a known magnet or with a U, 83 quadrupole couplings lay typically 10% from the measured ones, but small ones can be far off, and in four salts with nearly degenerate d orbitals Fe's Mössbauer splittings were mostly 1.6 to 3 times too large."}, "notes": ["The gradients are for atoms at rest. Vzz is the tensor's principal value of largest size. A coupling is the size of eQVzz/h, for the isotope's tabulated quadrupole moment Q (Stone, IAEA, INDC(NDS)-0833, 2021). A site's number counts its element's sites in the structure's order.", "The gradients are those of the magnetic state, whose order, uneven filling of the orbitals or slight distortion can give a site a gradient or an asymmetry that the structure's symmetry forbids. Where it makes a site's atoms differ, the largest is given. An NQR line leaves out the hyperfine field of that order, which would split it.", "The remaining notes are on the crystal's structure and ground state.", "r²SCAN puts the magnetic metals Cr, Fe and Co too low in energy beside many of their compounds, so one that has been made can seem unstable, most of all where that element is among its competing phases.", "r²SCAN can give a metal moments that are too large, or that the real one lacks, and can choose the wrong order."], "caution": "Some of these results are doubtful; see the notes after them.", "values": {"sites": {"Fe1": {"Vzz_1e21_V_per_m2": 0.42, "asymmetry": 0.09}, "Fe2": {"Vzz_1e21_V_per_m2": 3.53, "asymmetry": 0.04}, "Zn": {"Vzz_1e21_V_per_m2": -3.68, "asymmetry": 0.4, "Vzz_axis": "along c", "isotope": "67Zn", "quadrupole_coupling_size_MHz": 10.8, "highest_NQR_line_MHz": 3.16}}}, "structure": {"cell": {"a": 2.98, "b": 3.982, "c": 20.367}, "sites": [["Fe", "8i", 0, 0, 0.2007], ["Fe", "8i", 0, 0, 0.397], ["Zn", "4a", 0, 0, 0]], "relaxed_in": "r²SCAN", "starting_structure": "a calculated one, made by putting other elements into a structure from the Materials Project or the Crystallography Open Database and relaxing it with the learned potential PET-OMat"}, "ground_state": {"method": "r²SCAN", "program": "dft", "energy_above_hull_meV_per_atom": 9, "magnetic_order": "ferromagnetic", "kind_of_order_is_decided_in_this_method": false}, "notes_on_the_results": {"notes": ["At Fe1 and Fe2, a coarser mesh of k-points may change the gradient by up to a quarter, or by 0.04 × 10²¹ V/m² where it is small.", "The remaining notes are on the crystal's structure and ground state.", "The magnetic order is undecided, since the lowest states are too close to rank with confidence."]}, "run_times": {"this_property": ["r²SCAN single point with electric field gradients, 2 runs (5 atoms, spin-polarised): 34 s (3,125 k-points) and 92 s (6,480 k-points) on 16 vCPUs (AMD EPYC)."]}}